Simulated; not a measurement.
{"material": "amorphous Hf₈₁La₁₃Si₆ oxide", "family": "amorphous high-κ oxides", "design": {"base": "Hf", "second": "Si", "second_percent": 6, "third": "La", "third_percent": 13, "fourth": null, "fourth_percent": 0, "nitrogen": 0}, "nominal_atomic_percent": {"Hf": 27.6, "La": 4.43, "O": 65.93, "Si": 2.04}, "method": "One cell of this glass, which learned potentials quenched from the melt and DFT then relaxed. One cell's values scatter about the glass's. Springs kept the hot anions from pairing. So fast a quench leaves more disorder than a real glass has, and the composition may really crystallise or unmix. VASP then calculated the cells in r²SCAN+rVV10 at one k-point, without spin. A cell counts as relaxed if no force is over 0.15 eV/Å. A learned potential proposes how the ions follow a strain or a field, and directions in which it slides are pinned. That can leave one cell's modulus a fifth too high. The moduli are Voigt's averages, an upper bound. Neighbours are counted within 1.32 times the cation's usual distance to its three nearest anions, and their means are over the cations. The mean bond length averages each kind of bond's median. The formation energy is from the elements' crystals and molecules, whose runs had their own cutoff and k-meshes, with no correction. The electrons' responses are plain r²SCAN's. The spectrum is of independent electrons on a finer mesh, with the empty bands raised by HSE06's shift. Tauc's line is fitted where α is 30,000 to 200,000 per cm, and no gap is given where it ends well below the cells' lowest transitions. The index is at 633 nm, from ε∞ in a finite field, with that spectrum's dispersion.", "check_against_measurements": {"summary": "Against measurements on dense films and bulk glasses of oxides and oxynitrides, this method's mean error, and its root-mean-square error in a change, were: density 1% low and 5% (45 cases); Young's modulus 18% low and 21% (29 cases); index 1% high and 3% (34 cases); dielectric constant κ 3% low and 37% (76 cases); Tauc gap 13% low and 23% (31 cases, and 1 with no value). Over amorphous materials of all sorts, they were 1% high and 2% for 50 bond lengths, and 1% high and 13% for 53 coordination numbers. No formation energy or thermal conductivity was compared.", "properties": {"density": {"bar": "met", "least_change_taken_as_resolved": "12%"}, "Young's modulus": {"bar": "missed, with an error in a change of 21% (23% among films), against a bar of 11% and 64% for predicting no change", "least_change_taken_as_resolved": "26%"}, "refractive index": {"bar": "missed, with an error in a change of 4.1% among films, against a bar of 3.5% and 19% for predicting no change", "least_change_taken_as_resolved": "7%"}, "dielectric constant κ": {"bar": "missed, with an error in a change of 37% (45% among films), against a bar of 15% and 90% for predicting no change", "least_change_taken_as_resolved": "57%"}, "Tauc gap": {"bar": "missed, with an error in a change of 23%, against a bar of 9% and 39% for predicting no change", "least_change_taken_as_resolved": "26%"}, "mean bond length": {"bar": "missed, with an error in a change of 2.7% among films, against a bar of 2% and 22% for predicting no change", "least_change_taken_as_resolved": "4%"}, "mean coordination number": {"bar": "missed, with an error in a change of 13% (15% among films), against a bar of 10% and 69% for predicting no change", "least_change_taken_as_resolved": "17%"}}}, "atoms_in_the_cell": {"Hf": 27, "La": 4, "O": 64, "Si": 2}, "density_g_per_cm3": 8.58, "youngs_modulus_gpa": 126.569, "mean_coordination": 6.333, "mean_bond_length_angstrom": 2.145, "formation_energy_ev_per_atom": -3.674, "static_dielectric_constant": 18.876, "refractive_index": 2.046, "tauc_gap_ev": 5.518, "bulk_modulus_gpa": 109.079, "shear_modulus_gpa": 48.434, "electronic_dielectric_constant": 4.069, "hse06_gap_between_levels_at_gamma_ev": 5.372, "failures": [], "structure_from_the_learned_potential": {"cubic_cell_side_angstrom": 10.811, "positions_angstrom": {"Hf": [[1.902, 10.286, 6.516], [6.957, 2.093, 5.777], [7.555, 5.943, 0.709], [1.44, 9.676, 1.786], [9.803, 3.45, 2.193], [3.41, 7.334, 4.301], [9.069, 8.953, 6.418], [1.373, 1.713, 10.073], [0.564, 6.703, 2.368], [10.321, 0.78, 4.66], [7.219, 4.851, 8.369], [7.06, 8.73, 9.569], [3.828, 1.752, 8.205], [6.216, 9.206, 4.808], [4.742, 6.22, 9.752], [1.424, 3.077, 6.997], [3.61, 9.384, 9.216], [7.364, 0.785, 2.863], [2.23, 1.798, 3.195], [4.084, 4.015, 4.909], [6.739, 1.041, 8.94], [10.685, 4.808, 10.029], [9.049, 8.974, 3.028], [9.273, 1.014, 0.211], [9.459, 1.969, 7.868], [4.424, 2.126, 0.808], [5.477, 6.853, 6.848]], "La": [[1.61, 6.884, 7.202], [7.889, 5.717, 4.431], [10.677, 8.845, 9.719], [4.773, 9.363, 1.654]], "O": [[8.424, 2.026, 4.263], [3.696, 10.603, 7.453], [7.96, 7.874, 0.356], [0.619, 4.885, 6.375], [6.6, 6.925, 8.795], [5.112, 8.099, 10.486], [3.98, 2.505, 3.616], [10.608, 10.334, 6.387], [0.101, 9.847, 3.391], [5.698, 0.823, 1.63], [3.881, 5.421, 3.28], [8.031, 8.056, 4.775], [6.226, 0.528, 4.652], [2.459, 3.21, 9.037], [8.712, 10.318, 4.6], [2.455, 8.513, 5.658], [1.844, 3.596, 4.603], [0.139, 1.981, 3.065], [1.69, 1.224, 7.811], [10.541, 2.228, 6.148], [3.907, 7.465, 8.277], [5.576, 10.208, 9.302], [8.297, 4.83, 2.142], [3.17, 0.706, 9.986], [7.943, 10.573, 10.129], [2.913, 0.087, 2.357], [5.102, 3.775, 1.57], [10.568, 2.81, 0.306], [0.467, 0.154, 0.545], [4.43, 9.065, 3.877], [2.613, 9.11, 0.13], [6.303, 8.774, 6.783], [0.17, 5.085, 1.267], [8.795, 5.281, 9.838], [8.005, 3.372, 7.172], [8.006, 0.711, 7.219], [10.801, 3.453, 8.528], [10.352, 7.58, 6.417], [3.685, 5.742, 0.579], [2.418, 2.388, 1.122], [5.543, 7.125, 4.832], [1.683, 9.135, 8.299], [5.925, 6.316, 1.905], [5.657, 1.72, 7.31], [2.309, 7.888, 2.582], [9.588, 7.03, 3.092], [5.195, 5.044, 8.034], [10.195, 4.536, 3.97], [8.304, 2.21, 1.593], [0.658, 6.474, 9.404], [6.058, 3.774, 5.071], [3.412, 3.008, 6.577], [5.244, 2.211, 9.775], [0.009, 8.242, 1.186], [6.93, 9.45, 2.829], [1.679, 0.742, 4.905], [8.222, 2.275, 9.567], [3.623, 5.921, 5.892], [8.735, 8.741, 8.393], [8.864, 10.627, 1.833], [10.406, 0.787, 9.225], [1.381, 6.2, 4.229], [6.296, 4.977, 10.326], [7.307, 5.921, 6.656]], "Si": [[4.631, 5.294, 1.827], [0.753, 4.795, 4.764]]}}, "structure_relaxed_by_dft": {"cubic_cell_side_angstrom": 10.77, "positions_angstrom": {"Hf": [[1.816, 10.261, 6.518], [6.934, 2.111, 5.749], [7.536, 5.897, 0.659], [1.435, 9.651, 1.796], [9.739, 3.44, 2.182], [3.388, 7.327, 4.291], [8.929, 9.068, 6.455], [1.351, 1.696, 10.034], [0.562, 6.661, 2.349], [10.257, 0.839, 4.597], [7.233, 4.76, 8.312], [7.001, 8.698, 9.569], [3.824, 1.765, 8.163], [6.214, 9.201, 4.783], [4.732, 6.161, 9.681], [1.406, 3.093, 6.952], [3.584, 9.363, 9.176], [7.32, 0.785, 2.829], [2.232, 1.796, 3.19], [4.055, 4.023, 4.906], [6.735, 1.03, 8.892], [10.663, 4.71, 9.963], [9.036, 8.932, 3.034], [9.249, 0.985, 0.219], [9.54, 1.708, 7.745], [4.394, 2.098, 0.786], [5.515, 6.817, 6.826]], "La": [[1.634, 6.885, 7.17], [7.766, 5.717, 4.338], [10.613, 8.726, 9.668], [4.753, 9.295, 1.652]], "O": [[8.397, 2.053, 4.205], [3.629, 10.59, 7.39], [7.953, 7.829, 0.372], [0.559, 4.916, 6.391], [6.592, 6.871, 8.772], [5.083, 8.046, 10.442], [3.97, 2.525, 3.601], [10.428, 10.58, 6.507], [0.109, 9.816, 3.432], [5.665, 0.787, 1.601], [3.859, 5.412, 3.264], [8.055, 8.044, 4.789], [6.198, 0.543, 4.613], [2.463, 3.222, 9.02], [8.654, 10.318, 4.587], [2.436, 8.519, 5.634], [1.822, 3.62, 4.62], [0.154, 2.0, 3.023], [1.638, 1.247, 7.783], [10.502, 2.323, 6.04], [3.919, 7.449, 8.213], [5.533, 10.164, 9.21], [8.238, 4.804, 2.115], [3.166, 0.704, 9.94], [7.846, 10.521, 10.169], [2.922, 0.09, 2.363], [5.096, 3.736, 1.568], [10.521, 2.783, 0.303], [0.482, 0.197, 0.613], [4.423, 9.034, 3.887], [2.608, 9.088, 0.145], [6.39, 8.74, 6.755], [0.142, 5.059, 1.239], [8.774, 5.212, 9.772], [8.021, 3.244, 7.135], [7.936, 0.581, 7.173], [10.759, 3.286, 8.521], [10.418, 7.884, 6.552], [3.673, 5.689, 0.553], [2.401, 2.383, 1.115], [5.567, 7.095, 4.811], [1.681, 9.116, 8.291], [5.911, 6.281, 1.884], [5.641, 1.731, 7.263], [2.316, 7.851, 2.571], [9.547, 6.979, 3.075], [5.206, 5.003, 7.953], [10.123, 4.519, 3.956], [8.245, 2.199, 1.561], [0.683, 6.389, 9.352], [6.037, 3.786, 5.045], [3.401, 2.996, 6.547], [5.245, 2.197, 9.725], [10.762, 8.229, 1.218], [6.915, 9.395, 2.825], [1.651, 0.754, 4.899], [8.287, 2.174, 9.46], [3.613, 5.916, 5.866], [8.665, 8.739, 8.421], [8.856, 10.595, 1.862], [10.399, 0.632, 9.23], [1.339, 6.205, 4.238], [6.266, 4.914, 10.258], [7.339, 5.858, 6.629]], "Si": [[4.613, 5.257, 1.814], [0.701, 4.8, 4.775]]}}, "run_times": ["melt and quench on the learned potential PET-MAD-S 1.6 (with VASP's single points, to correct its pressure), 6 runs (97 to 102 atoms): 5,794 to 7,443 s each on 4 vCPUs (AMD EPYC).", "r²SCAN+rVV10 relaxation in VASP, 6 runs (97 to 102 atoms): 639 to 1,942 s each on 16 vCPUs (AMD EPYC).", "r²SCAN response to a field in VASP, 4 runs (97 to 102 atoms): 2,532 to 3,478 s each on 16 vCPUs (AMD EPYC).", "r²SCAN+rVV10 force constants in VASP, 4 runs (97 to 102 atoms): 809 to 1,125 s each on 16 vCPUs (AMD EPYC).", "r²SCAN+rVV10 elastic constants in VASP, 6 runs (97 to 102 atoms): 1,278 to 2,686 s each on 16 vCPUs (AMD EPYC, Intel Xeon).", "HSE06 levels in VASP, 4 runs (97 to 102 atoms): 297 to 507 s each on 16 vCPUs (AMD EPYC).", "r²SCAN optical spectrum in VASP, 4 runs (97 to 102 atoms): 771 to 1,336 s each on 16 vCPUs (AMD EPYC)."]}